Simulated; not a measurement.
{"series": "Binding of C₂F₃O₂⁻, to give M(II) with 1 × trifluoroacetate, at a net charge of +1", "what_changes": "the element M", "about": "These values are gathered from the members' own records, and the series may have further members that aren't given here. A pair of members is compared in the methods that have both. The methods disagree on it if two put it in opposite orders, each by more than any stated margin, and it's otherwise too close to tell if one is within that margin. Signs are counted likewise. A percentage is null where the mean size is within the margin. Agreement between methods doesn't show that they're right.", "quantities": [{"quantity": "log₁₀ K of binding, with 12 outer waters", "methods_and_checks": ["Single points in def2-TZVPD and SMD water, with any CCSD(T) in a local approximation (DLPNO) and near its basis limit, on B3LYP-D4's structures and vibrations of the lowest forms that a learned potential proposed, at 25 °C. Any CCSD(T) has ωB97M-V's outer waters. All methods share their arrangements, which scatter by about 6 kJ/mol a solute, so small differences between members may be chance. Against 553 binding constants that were measured, or follow from measured constants, ωB97M-V's values with 12 outer waters were 2.5 powers of ten off on average (50% of their mean size), with a mean error of +1.8. The other methods' average misses were: PBE0-D3(BJ) 3.3, r²SCAN-D4 2.9, CCSD(T) 2.5 (on 131). Between like-charged cases that differ only in the ion or the ligand, the 2741 changes were off by 67% of their measured mean size, and 92% of the 1754 of a power of ten or more had the right sign. Within one oxidation state, the 2708 changes were off by 67% of their measured mean size, and 92% of the 1736 of a power of ten or more had the right sign. The check of ωB97M-V, whose marks were 2 powers of ten, 50% and 85%, was missed."], "members": [{"member": "Co", "note": "[Co(H₂O)₆]²⁺ + C₂F₃O₂⁻ ⇌ [Co(C₂F₃O₂)(H₂O)₅]⁺ + H₂O.", "ωB97M-V": 1.4, "PBE0-D3(BJ)": 1.8, "r²SCAN-D4": 1.8}, {"member": "Ni", "note": "[Ni(H₂O)₆]²⁺ + C₂F₃O₂⁻ ⇌ [Ni(C₂F₃O₂)(H₂O)₅]⁺ + H₂O.", "ωB97M-V": 2.6, "PBE0-D3(BJ)": 3.8, "r²SCAN-D4": 3.4}, {"member": "Cu", "note": "[Cu(H₂O)₆]²⁺ + C₂F₃O₂⁻ ⇌ [Cu(C₂F₃O₂)(H₂O)₅]⁺ + H₂O.", "ωB97M-V": 2.7, "PBE0-D3(BJ)": 3.0, "r²SCAN-D4": 3.2}], "agreement": {"margin": 0.5, "all methods": {"on_each_member's_sign": {"agree": 3, "disagree": 0}, "on_each_pair's_order": {"agree": 2, "disagree": 0, "too_close_to_tell": 1}}, "PBE0-D3(BJ) against ωB97M-V": {"on_each_member's_sign": {"agree": 3, "disagree": 0}, "on_each_pair's_order": {"agree": 2, "disagree": 0, "too_close_to_tell": 1}, "mean_difference": 0.633, "mean_absolute_difference_as_percent_of_the_mean_size": 28.4, "mean_absolute_difference_in_changes_between_members_as_percent_of_their_mean_size": 69.2}, "r²SCAN-D4 against ωB97M-V": {"on_each_member's_sign": {"agree": 3, "disagree": 0}, "on_each_pair's_order": {"agree": 2, "disagree": 0, "too_close_to_tell": 1}, "mean_difference": 0.567, "mean_absolute_difference_as_percent_of_the_mean_size": 25.4, "mean_absolute_difference_in_changes_between_members_as_percent_of_their_mean_size": 30.8}}}, {"quantity": "log₁₀ K of binding, with no outer waters", "methods_and_checks": ["Single points in def2-TZVPD and SMD water, with any CCSD(T) in a local approximation (DLPNO) and near its basis limit, on B3LYP-D4's structures and vibrations of the lowest forms that a learned potential proposed, at 25 °C. Each species' form was chosen by ωB97M-V, allowing for outer waters, and so needn't be its lowest without them, or in another method. Against 553 binding constants that were measured, or follow from measured constants, ωB97M-V's values with no outer waters were 9.3 powers of ten off on average (185% of their mean size), with a mean error of +9.3. The other methods' average misses were: PBE0-D3(BJ) 10.0, r²SCAN-D4 10.1, LC-ωPBE-D3(BJ) 10.4, CCSD(T) 9.1 (on 188). Between like-charged cases that differ only in the ion or the ligand, the 2741 changes were off by 121% of their measured mean size, and 93% of the 1754 of a power of ten or more had the right sign. Within one oxidation state, the 2708 changes were off by 120% of their measured mean size, and 93% of the 1736 of a power of ten or more had the right sign. The check of ωB97M-V, whose marks were 2 powers of ten, 50% and 85%, was missed."], "members": [{"member": "Co", "note": "[Co(H₂O)₆]²⁺ + C₂F₃O₂⁻ ⇌ [Co(C₂F₃O₂)(H₂O)₅]⁺ + H₂O.", "ωB97M-V": 2.5, "PBE0-D3(BJ)": 2.6, "r²SCAN-D4": 3.0, "LC-ωPBE-D3(BJ)": 2.3}, {"member": "Ni", "note": "[Ni(H₂O)₆]²⁺ + C₂F₃O₂⁻ ⇌ [Ni(C₂F₃O₂)(H₂O)₅]⁺ + H₂O.", "ωB97M-V": 3.6, "PBE0-D3(BJ)": 3.8, "r²SCAN-D4": 4.2, "LC-ωPBE-D3(BJ)": 3.5}, {"member": "Cu", "note": "[Cu(H₂O)₆]²⁺ + C₂F₃O₂⁻ ⇌ [Cu(C₂F₃O₂)(H₂O)₅]⁺ + H₂O.", "ωB97M-V": 4.7, "PBE0-D3(BJ)": 5.1, "r²SCAN-D4": 5.8, "LC-ωPBE-D3(BJ)": 4.8}], "agreement": {"margin": 0.5, "all methods": {"on_each_member's_sign": {"agree": 3, "disagree": 0}, "on_each_pair's_order": {"agree": 3, "disagree": 0}}, "PBE0-D3(BJ) against ωB97M-V": {"on_each_member's_sign": {"agree": 3, "disagree": 0}, "on_each_pair's_order": {"agree": 3, "disagree": 0}, "mean_difference": 0.233, "mean_absolute_difference_as_percent_of_the_mean_size": 6.5, "mean_absolute_difference_in_changes_between_members_as_percent_of_their_mean_size": 13.6}, "r²SCAN-D4 against ωB97M-V": {"on_each_member's_sign": {"agree": 3, "disagree": 0}, "on_each_pair's_order": {"agree": 3, "disagree": 0}, "mean_difference": 0.733, "mean_absolute_difference_as_percent_of_the_mean_size": 20.4, "mean_absolute_difference_in_changes_between_members_as_percent_of_their_mean_size": 27.3}, "LC-ωPBE-D3(BJ) against ωB97M-V": {"on_each_member's_sign": {"agree": 3, "disagree": 0}, "on_each_pair's_order": {"agree": 3, "disagree": 0}, "mean_difference": -0.0667, "mean_absolute_difference_as_percent_of_the_mean_size": 3.7, "mean_absolute_difference_in_changes_between_members_as_percent_of_their_mean_size": 13.6}}}, {"quantity": "the product's shortest bond from the centre to that ligand, in Å", "methods_and_checks": ["B3LYP-D4 in C-PCM water, with no outer waters. Each species' form was chosen by ωB97M-V, allowing for outer waters, and so needn't be its lowest without them, or in another method."], "members": [{"member": "Co", "note": "In [Co(C₂F₃O₂)(H₂O)₅]⁺.", "B3LYP-D4": 2.092}, {"member": "Ni", "note": "In [Ni(C₂F₃O₂)(H₂O)₅]⁺.", "B3LYP-D4": 2.059}, {"member": "Cu", "note": "In [Cu(C₂F₃O₂)(H₂O)₅]⁺.", "B3LYP-D4": 1.986}]}]}